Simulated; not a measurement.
{"formula": "Zr2N2Se", "space_group": "P6_3/mmc", "property": "point defect", "of": {"defect": "Se on N's site"}, "method": {"name": "HSE06 supercell at one k-point, with the atoms held where r²SCAN left them after a search in PBEsol, and corrected for its size", "program": "VASP 6.6.1, with our DFT code for the band gap and the permittivities, and pydefect 0.10.1 for the correction"}, "notes": ["Charges from +1 to −1 were calculated, in a supercell of 70 atoms whose images lie 9.7 Å apart. There, at one mean-value k-point, away from Γ, VASP relaxed ten defect structures with PBEsol, and then, with r²SCAN, the best at each charge that the defect held. A relaxation stops, often at its first step in the second functional, once it is predicted to gain under 4 meV more in the first or 8 meV in the second, and that gain is counted. One that runs out of steps may have up to 50 meV left. The size correction (after Kumagai and Oba) uses a static permittivity of 21 to 28 by axis.", "Only the nearest neighbours are listed, so longer bonds may be left out.", "A shallow level's depth isn't the hybrid's own, since the model takes its mass and permittivity from the study in r²SCAN."], "caution": "Some of these results are doubtful; see the notes after them.", "structure": {"cell": {"a": 3.653, "c": 13.259}, "sites": [["Zr", "4f", "1/3", "2/3", 0.0982], ["N", "4f", "1/3", "2/3", 0.5658], ["Se", "2b", 0, 0, 0.25]], "relaxed_in": "r²SCAN", "starting_structure": "a calculated one from the Materials Project"}, "values": {"host_band_gap_eV": 1.16, "stable_charges": [1, 0], "transition_levels": [{"charges": "+1/0", "above_valence_band_eV": 1.14, "below_conduction_band_eV": 0.01, "kind": "shallow donor"}]}, "ground_state": {"method": "r²SCAN", "program": "our DFT code", "energy_above_hull_meV_per_atom": 0, "magnetic_order": "none"}, "notes_on_the_results": {"notes": ["VASP then ran HSE06 on two of the defect's structures and on the perfect cell, with the atoms held. Those are the states that were stable in r²SCAN or might become so, and the hybrid hasn't tested any other charge. The valence-band top is the perfect cell's highest level, moved by r²SCAN's step from its k-point to the true top, and the gap of 1.2 eV is HSE06's by our DFT code.", "As the Fermi level rises through the gap, the defect's charge goes from +1 to 0. (+1/0) is shallow: no deeper state of its electron was found, and a hydrogen-like model with a calculated band mass of 0.42 free-electron masses binds it by roughly 0.011 eV. No negative state was found to be stable in the gap.", "Counting from the valence-band top, the study from r²SCAN's energies, in the same gap, has (+1/0) shallow, about 0.011 eV from the conduction-band bottom by a hydrogen-like model.", "At a charge of +1, it has 4 Zr at 2.46 to 2.54 Å and 3 N at 2.87 Å, where N had 4 Zr at 2.16 Å and 3 N at 2.74 Å.", "At a charge of −1 the extra electrons spread widely from each of the search's usual starting structures that settled in PBEsol, whose conduction band lies too low. So four distorted starting structures were relaxed again at a k-point where that band lies 0.92 eV higher. None gave a settled structure with those electrons localised in the gap. A DX centre isn't ruled out.", "The remaining notes are on the crystal's structure and ground state.", "Learned potentials relaxed some other structures of this formula and put them higher, and DFT didn't calculate them, so one may still be lower.", "At its size, the gap in r²SCAN is typically 20 to 40% too narrow, by our tests, and can be under half the real one."], "on_the_method": {"known_error": "This sort of defect wasn't checked systematically, but donors' levels deeper than 0.1 eV were 0.3 eV from measured ones on average, and anion vacancies' 0.5 eV."}}, "run_times": {"this_property": ["Our DFT code, r²SCAN single point (10 atoms, 98 k-points): 6 s on 4 vCPUs (Intel Xeon Platinum 8488C).", "Our DFT code, HSE06 single point with band energies (10 atoms, 128 k-points, bands at 1 k-point): 42 s on 16 vCPUs (Intel Xeon).", "Our DFT code, r²SCAN single point with band energies (10 atoms, 192 k-points, bands at 4 k-points): 6 s on 4 vCPUs (Intel Xeon).", "Our DFT code, r²SCAN DFPT Γ-point phonons, permittivity and Born charges with their ground state (10 atoms, 128 k-points, further k-points of its own for the field's response): 19 s on 16 vCPUs (AMD EPYC).", "pydefect, finite-size charge corrections, 12 runs: 2 to 4 s each on 4 vCPUs (AMD EPYC), summing to 32 s.", "Its runs, timed or not, include those on the perfect crystal, and the semilocal search for the defect's structures."]}}